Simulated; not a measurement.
{"material": "RuAl(110) on B-ended W₂B(001) (CuAl₂ structure)", "family": "metal films on borides", "design": {"metal": "RuAl(110)", "substrate": "W2B(001):B"}, "interface": "RuAl(110) on B-ended W₂B(001) (CuAl₂ structure)", "metal_structure": "caesium chloride", "model": "A clean film on a clean face, at 0 K. It is strained to a common cell with at least six of its atoms to a layer, and never to a smaller one or a multiple of that, even where the two lattices match, so it usually meets the face at many different sites. The work of adhesion is the work to part them, or twice the metal's surface energy if that is less. The contact angle follows from it by the Young–Dupré equation.", "method": "r²SCAN+rVV10 with PAW at 450 eV, in the DFT code. The learned potential PET-MAD searched for the face's reconstruction and the film's placing, and DFT relaxed the lowest that it found, with the ceramic's lower half held and the film's outer layers rigid. There is no dipole correction. Each material's crystal and surface energy, and an insulator's band edges, were calculated once beforehand, and aren't among this design's timed runs.", "check_against_measurements": {"summary": "The work of adhesion was compared with published wetting, mostly read at second hand (Samsonov 1973, Passerone 2006 and 2007, and others). Nearly all is of liquid drops, whose works were divided by 0.78, the median ratio of the liquids' measured tensions to the calculated surface energies. On 18 pairs, changes were 1.21 J/m² off, against 1.36 for predicting none. All 18 were calculated to wet fully, though 13 were measured at over 90°, perhaps on oxidised faces. Each value is then twice the metal's surface energy, whatever the substrate. With one disputed pair, Cu on TiB₂, the method is no better than predicting no change. The height is unchecked. Those pairs are all on TiB₂, ZrB₂ and HfB₂, so the other borides are unchecked, as are films of Sb, Bi and compounds.", "properties": {"work of adhesion": {"bar": "missed, with an error in a change of 1.21 J/m² where at most 0.45 was allowed, and 55% of signs right where 80% were needed", "least_change_taken_as_resolved": "1.3 J/m²"}}}, "known_limit": "The work to part is the strained film's, while the metal's surface energy is the unstrained one. The contact angle, the cap on the work of adhesion and any interface energy therefore mix the two, and may be biased where the strain changes the film's area by over 5%, as it does in this cell. The size of that bias wasn't calculated.", "warnings": ["This face's ending names its highest atoms, or an ionic crystal's highest cation, which needn't make up its whole outer plane.", "The film is perfectly ordered, and none of its elements is let gather at a face. Its contact angle is only formal."], "work_of_adhesion_J_per_m2": 4.27, "work_to_part_J_per_m2": 4.27, "work_to_part_before_sides_relax_J_per_m2": 5.01, "work_to_part_by_PET_MAD_J_per_m2": 3.85, "given_back_as_sides_relax_J_per_m2": {"film": 0.4, "ceramic": 0.34}, "contact_angle_degrees": 55, "metal_surface_energy_J_per_m2": 2.7, "ceramic_surface_energy_mean_of_both_faces_J_per_m2": 3.58, "first_layer_above_highest_ceramic_atom_angstrom": 1.6, "first_layer_to_nearest_ceramic_atom": {"Al–W": {"least_angstrom": 2.77, "mean_angstrom": 2.89, "film_atoms": 8, "film_atoms_near_the_least": 8, "near_means_within_angstrom": 0.35}, "Al–B": {"least_angstrom": 2.12, "mean_angstrom": 2.39, "film_atoms": 8, "film_atoms_near_the_least": 4, "near_means_within_angstrom": 0.35}, "Ru–W": {"least_angstrom": 2.62, "mean_angstrom": 2.64, "film_atoms": 8, "film_atoms_near_the_least": 8, "near_means_within_angstrom": 0.35}, "Ru–B": {"least_angstrom": 2.1, "mean_angstrom": 2.18, "film_atoms": 8, "film_atoms_near_the_least": 8, "near_means_within_angstrom": 0.35}}, "in_the_top_angstrom_of_a_cell_of_the_bare_face": "2 B and 4 W", "area_angstrom2": 92.4, "film_principal_strains": [-0.0112, -0.0677], "angle_as_laid_between_film_shortest_in_plane_bond_and_face_shortest_repeat_degrees": 33.7, "k_mesh": [5, 2, 1], "crystals": ["W₂B is indexed in I4/mcm, with a = 5.551 Å, c = 4.748 Å, as DFT relaxed it. It started from the Crystallography Open Database's entry 1511333, which PET-MAD relaxed first.", "RuAl is indexed in Pm-3m, with a = 2.977 Å, as DFT relaxed it. It started from the Crystallography Open Database's entry 1527371, which PET-MAD relaxed first."], "structure_relaxed_by_PET_MAD": {"cell_angstrom": [[5.551, 0.0, 0.0], [0.0, 16.652, 0.0], [0.0, 0.0, 27.036]], "elements": ["W", "W", "W", "W", "W", "W", "W", "W", "W", "W", "W", "W", "B", "B", "B", "B", "B", "B", "W", "W", "W", "W", "W", "W", "W", "W", "W", "W", "W", "W", "B", "B", "B", "B", "B", "B", "W", "W", "W", "W", "W", "W", "W", "W", "W", "W", "W", "W", "B", "B", "B", "B", "B", "B", "W", "W", "W", "W", "W", "W", "W", "W", "W", "W", "W", "W", "B", "B", "B", "B", "B", "B", "Al", "Al", "Al", "Al", "Al", "Al", "Al", "Al", "Ru", "Ru", "Ru", "Ru", "Ru", "Ru", "Ru", "Ru", "Al", "Al", "Al", "Al", "Al", "Al", "Al", "Al", "Ru", "Ru", "Ru", "Ru", "Ru", "Ru", "Ru", "Ru", "Al", "Al", "Al", "Al", "Al", "Al", "Al", "Al", "Ru", "Ru", "Ru", "Ru", "Ru", "Ru", "Ru", "Ru", "Al", "Al", "Al", "Al", "Al", "Al", "Al", "Al", "Ru", "Ru", "Ru", "Ru", "Ru", "Ru", "Ru", "Ru"], "positions_angstrom": [[4.522, 1.905, 5.502], [4.522, 7.456, 5.502], [4.522, 13.006, 5.502], [1.036, 3.651, 5.5], [1.036, 9.202, 5.5], [1.036, 14.753, 5.5], [1.902, 1.037, 5.5], [1.902, 6.588, 5.5], [1.902, 12.139, 5.5], [3.643, 4.522, 5.502], [3.643, 10.073, 5.502], [3.643, 15.624, 5.502], [2.777, 2.777, 6.728], [2.777, 8.328, 6.728], [2.777, 13.878, 6.728], [0.0, 0.002, 6.361], [0.0, 5.552, 6.361], [0.0, 11.103, 6.361], [1.798, 4.615, 7.799], [1.798, 10.165, 7.799], [1.798, 15.716, 7.799], [3.756, 0.938, 7.797], [3.756, 6.488, 7.797], [3.756, 12.039, 7.797], [4.614, 3.754, 7.798], [4.614, 9.304, 7.798], [4.614, 14.855, 7.798], [0.937, 1.797, 7.798], [0.937, 7.348, 7.798], [0.937, 12.899, 7.798], [0.0, 0.0, 9.002], [0.0, 5.551, 9.002], [0.0, 11.102, 9.002], [2.775, 2.775, 9.002], [2.775, 8.326, 9.002], [2.775, 13.877, 9.002], [4.606, 1.85, 10.222], [4.575, 7.397, 10.17], [4.633, 12.923, 10.208], [0.938, 3.703, 10.219], [0.916, 9.284, 10.21], [0.972, 14.808, 10.17], [1.866, 0.965, 10.211], [1.809, 6.491, 10.169], [1.842, 12.04, 10.218], [3.684, 4.59, 10.212], [3.708, 10.17, 10.222], [3.74, 15.718, 10.17], [2.772, 2.778, 11.527], [2.722, 8.314, 11.395], [2.826, 13.893, 11.393], [0.05, -0.014, 11.379], [-0.053, 5.566, 11.38], [0.002, 11.102, 11.511], [1.698, 4.606, 12.629], [1.83, 10.13, 12.629], [1.989, 15.799, 12.455], [3.84, 0.949, 12.63], [3.551, 6.404, 12.448], [3.717, 12.076, 12.611], [4.606, 3.752, 12.625], [4.479, 9.276, 12.629], [4.77, 14.734, 12.452], [0.938, 1.801, 12.617], [0.778, 7.473, 12.453], [1.066, 12.931, 12.631], [0.105, -0.165, 13.341], [-0.115, 5.724, 13.345], [-0.008, 11.104, 13.482], [2.765, 2.777, 13.478], [2.663, 8.156, 13.345], [2.883, 14.044, 13.338], [5.472, 17.406, 15.242], [5.39, 13.172, 15.092], [5.675, 9.036, 15.097], [5.595, 21.456, 15.242], [8.167, 17.362, 15.092], [8.245, 13.129, 15.238], [8.369, 9.078, 15.244], [8.451, 21.5, 15.096], [6.936, 19.476, 15.084], [6.693, 15.181, 14.853], [6.904, 11.146, 15.094], [7.144, 6.854, 14.855], [4.13, 19.388, 15.09], [3.919, 15.352, 14.848], [4.158, 11.06, 15.084], [4.369, 7.031, 14.848], [5.532, 19.43, 17.299], [5.476, 15.279, 17.205], [5.53, 11.105, 17.275], [5.588, 6.929, 17.207], [8.307, 19.43, 17.275], [8.251, 15.256, 17.203], [8.307, 11.104, 17.3], [8.364, 6.953, 17.206], [6.895, 17.335, 17.254], [6.869, 13.203, 17.274], [6.943, 9.008, 17.256], [6.969, 21.528, 17.276], [4.094, 17.333, 17.275], [4.119, 13.202, 17.252], [4.193, 9.007, 17.276], [4.168, 21.527, 17.253], [5.53, 17.347, 19.431], [5.53, 13.184, 19.431], [5.53, 9.021, 19.431], [5.53, 21.51, 19.431], [8.306, 17.347, 19.431], [8.306, 13.184, 19.431], [8.306, 9.021, 19.431], [8.306, 21.51, 19.431], [6.918, 19.428, 19.431], [6.918, 15.265, 19.431], [6.918, 11.102, 19.431], [6.918, 6.939, 19.431], [4.143, 19.428, 19.431], [4.143, 15.265, 19.431], [4.143, 11.102, 19.431], [4.143, 6.939, 19.431], [5.53, 19.428, 21.536], [5.53, 15.265, 21.536], [5.53, 11.102, 21.536], [5.53, 6.939, 21.536], [8.306, 19.428, 21.536], [8.306, 15.265, 21.536], [8.306, 11.102, 21.536], [8.306, 6.939, 21.536], [6.918, 17.347, 21.536], [6.918, 13.184, 21.536], [6.918, 9.021, 21.536], [6.918, 21.51, 21.536], [4.143, 17.347, 21.536], [4.143, 13.184, 21.536], [4.143, 9.021, 21.536], [4.143, 21.51, 21.536]]}, "structure_relaxed_by_DFT": {"cell_angstrom": [[5.551, 0.0, 0.0], [0.0, 16.652, 0.0], [0.0, 0.0, 27.036]], "elements": ["W", "W", "W", "W", "W", "W", "W", "W", "W", "W", "W", "W", "B", "B", "B", "B", "B", "B", "W", "W", "W", "W", "W", "W", "W", "W", "W", "W", "W", "W", "B", "B", "B", "B", "B", "B", "W", "W", "W", "W", "W", "W", "W", "W", "W", "W", "W", "W", "B", "B", "B", "B", "B", "B", "W", "W", "W", "W", "W", "W", "W", "W", "W", "W", "W", "W", "B", "B", "B", "B", "B", "B", "Al", "Al", "Al", "Al", "Al", "Al", "Al", "Al", "Ru", "Ru", "Ru", "Ru", "Ru", "Ru", "Ru", "Ru", "Al", "Al", "Al", "Al", "Al", "Al", "Al", "Al", "Ru", "Ru", "Ru", "Ru", "Ru", "Ru", "Ru", "Ru", "Al", "Al", "Al", "Al", "Al", "Al", "Al", "Al", "Ru", "Ru", "Ru", "Ru", "Ru", "Ru", "Ru", "Ru", "Al", "Al", "Al", "Al", "Al", "Al", "Al", "Al", "Ru", "Ru", "Ru", "Ru", "Ru", "Ru", "Ru", "Ru"], "positions_angstrom": [[4.522, 1.905, 5.502], [4.522, 7.456, 5.502], [4.522, 13.006, 5.502], [1.036, 3.651, 5.5], [1.036, 9.202, 5.5], [1.036, 14.753, 5.5], [1.902, 1.037, 5.5], [1.902, 6.588, 5.5], [1.902, 12.139, 5.5], [3.643, 4.522, 5.502], [3.643, 10.073, 5.502], [3.643, 15.624, 5.502], [2.777, 2.777, 6.728], [2.777, 8.328, 6.728], [2.777, 13.878, 6.728], [0.0, 0.002, 6.361], [0.0, 5.552, 6.361], [0.0, 11.103, 6.361], [1.798, 4.615, 7.799], [1.798, 10.165, 7.799], [1.798, 15.716, 7.799], [3.756, 0.938, 7.797], [3.756, 6.488, 7.797], [3.756, 12.039, 7.797], [4.614, 3.754, 7.798], [4.614, 9.304, 7.798], [4.614, 14.855, 7.798], [0.937, 1.797, 7.798], [0.937, 7.348, 7.798], [0.937, 12.899, 7.798], [0.0, 0.0, 9.002], [0.0, 5.551, 9.002], [0.0, 11.102, 9.002], [2.775, 2.775, 9.002], [2.775, 8.326, 9.002], [2.775, 13.877, 9.002], [4.606, 1.833, 10.219], [4.579, 7.395, 10.157], [4.627, 12.913, 10.202], [0.948, 3.718, 10.22], [0.931, 9.294, 10.207], [0.977, 14.81, 10.16], [1.854, 0.97, 10.2], [1.809, 6.491, 10.158], [1.836, 12.05, 10.222], [3.702, 4.578, 10.201], [3.718, 10.154, 10.222], [3.746, 15.712, 10.158], [2.782, 2.778, 11.556], [2.746, 8.308, 11.381], [2.809, 13.901, 11.378], [0.033, -0.019, 11.358], [-0.031, 5.568, 11.36], [0.009, 11.101, 11.547], [1.72, 4.595, 12.608], [1.844, 10.112, 12.645], [1.972, 15.814, 12.431], [3.834, 0.958, 12.615], [3.584, 6.388, 12.422], [3.72, 12.097, 12.614], [4.617, 3.766, 12.644], [4.495, 9.285, 12.61], [4.75, 14.719, 12.428], [0.942, 1.786, 12.616], [0.809, 7.488, 12.42], [1.062, 12.921, 12.618], [0.079, -0.179, 13.35], [-0.072, 5.746, 13.363], [-0.004, 11.104, 13.458], [2.771, 2.776, 13.459], [2.702, 8.132, 13.365], [2.859, 14.06, 13.351], [5.473, 17.405, 15.256], [5.39, 13.169, 15.1], [5.661, 9.036, 15.113], [5.575, 21.458, 15.266], [8.166, 17.365, 15.1], [8.248, 13.128, 15.254], [8.349, 9.076, 15.265], [8.437, 21.497, 15.113], [6.916, 19.483, 15.029], [6.697, 15.184, 14.842], [6.903, 11.151, 15.059], [7.126, 6.85, 14.844], [4.13, 19.382, 15.056], [3.922, 15.351, 14.838], [4.139, 11.051, 15.028], [4.351, 7.03, 14.84], [5.528, 19.429, 17.291], [5.472, 15.282, 17.198], [5.523, 11.104, 17.252], [5.581, 6.925, 17.201], [8.299, 19.429, 17.251], [8.248, 15.25, 17.197], [8.303, 11.104, 17.291], [8.356, 6.955, 17.2], [6.896, 17.337, 17.261], [6.862, 13.197, 17.268], [6.932, 9.01, 17.269], [6.965, 21.523, 17.27], [4.086, 17.336, 17.268], [4.12, 13.196, 17.261], [4.19, 9.01, 17.269], [4.156, 21.522, 17.269], [5.527, 17.348, 19.414], [5.527, 13.185, 19.414], [5.527, 9.022, 19.414], [5.527, 21.511, 19.414], [8.303, 17.348, 19.414], [8.303, 13.185, 19.414], [8.303, 9.022, 19.414], [8.303, 21.511, 19.414], [6.915, 19.43, 19.414], [6.915, 15.266, 19.414], [6.915, 11.103, 19.414], [6.915, 6.94, 19.414], [4.14, 19.43, 19.414], [4.14, 15.266, 19.414], [4.14, 11.103, 19.414], [4.14, 6.94, 19.414], [5.527, 19.43, 21.519], [5.527, 15.266, 21.519], [5.527, 11.103, 21.519], [5.527, 6.94, 21.519], [8.303, 19.43, 21.519], [8.303, 15.266, 21.519], [8.303, 11.103, 21.519], [8.303, 6.94, 21.519], [6.915, 17.348, 21.519], [6.915, 13.185, 21.519], [6.915, 9.022, 21.519], [6.915, 21.511, 21.519], [4.14, 17.348, 21.519], [4.14, 13.185, 21.519], [4.14, 9.022, 21.519], [4.14, 21.511, 21.519]]}, "run_times": ["search of a film's placings with PET-MAD (136 atoms): 112 s on 16 vCPUs (AMD EPYC).", "r²SCAN+rVV10 relaxation of a slab, 5 runs (64 to 136 atoms): 64 to 314 s each on 16 vCPUs (AMD EPYC, Intel Xeon)."]}